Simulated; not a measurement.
{"formula": "CaScTe2", "space_group": "R-3m", "property": "Bader charges", "method": {"name": "r²SCAN+rVV10, with Bader's analysis of the density", "program": "our DFT code", "known_error": "In our tests on over 100 crystals, our DFT code's and VASP's mean charges of an element differed by 0.01 e in the median, and by about 0.3 e at most, in perchlorates, where our DFT code's match a calculation with all the electrons."}, "notes": ["A Bader charge is not an oxidation state: in a salt it's usually smaller, and in an alloy it also counts how the atoms share the space.", "Our own script averages the atoms' charges, and gives any maximum of the density on a bond between two like atoms of a non-metal or metalloid to those atoms.", "Electrons between the atoms, as in an electride, count as an atom's unless the density has a maximum there.", "The values leave out spin–orbit coupling."], "values": {"mean_charges_e": {"Ca": 1.41, "Sc": 1.56, "Te": -1.49}, "mean_basin_volumes_Å3": {"Ca": 14.4, "Sc": 12.8, "Te": 42.5}}, "structure": {"cell": {"a": 4.263, "c": 21.383}, "sites": [["Ca", "3a", 0, 0, 0], ["Sc", "3b", 0, 0, 0.5], ["Te", "6c", 0, 0, 0.2442]], "relaxed_in": "r²SCAN+rVV10", "starting_structure": "a calculated one from the Alexandria database"}, "ground_state": {"method": "r²SCAN+rVV10", "program": "our DFT code", "energy_above_hull_meV_per_atom": 64, "magnetic_order": "none"}, "run_times": {"this_property": ["Our DFT code, r²SCAN+rVV10 single point with Bader charges (4 atoms, 2,048 k-points): 23 s on 4 vCPUs (AMD EPYC)."]}}